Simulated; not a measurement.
{"formula": "Mg2PtGe", "space_group": "P6_3/mmc", "property": "electric field gradients and quadrupole couplings", "method": {"name": "r²SCAN", "program": "dft", "known_error": "These runs use's own PAW data, which differ from the ground state's."}, "notes": ["The gradients are for atoms at rest. Vzz is the tensor's principal value of largest size. A coupling is the size of eQVzz/h, for the isotope's tabulated quadrupole moment Q (Stone, IAEA, INDC(NDS)-0833, 2021).", "Spin–orbit coupling is left out, which can move the gradients at and beside Pt. In our tests it moved some heavy elements' by next to nothing, and Bi's in Bi₂Se₃ by over half.", "We haven't compared a gradient at Pt with measurement, so the known error doesn't cover it."], "caution": "Some of these results are doubtful; see the notes after them.", "values": {"sites": {"Mg": {"Vzz_1e21_V_per_m2": -0.36, "asymmetry": 0.0, "isotope": "25Mg", "quadrupole_coupling_size_MHz": 1.71, "highest_NQR_line_MHz": 0.513}, "Pt": {"Vzz_1e21_V_per_m2": 9.57, "asymmetry": 0.0, "Vzz_axis": "along c (towards a neighbouring Mg)"}, "Ge": {"Vzz_1e21_V_per_m2": 15.2, "asymmetry": 0.0, "isotope": "73Ge", "quadrupole_coupling_size_MHz": 72.1, "highest_NQR_line_MHz": 12.0}}}, "structure": {"cell": {"a": 4.383, "c": 8.468}, "sites": [["Mg", "4f", "1/3", "2/3", 0.5832], ["Pt", "2c", "1/3", "2/3", 0.25], ["Ge", "2b", 0, 0, 0.25]], "relaxed_in": "r²SCAN", "starting_structure": "a calculated one, made by putting other elements into a structure from the Materials Project or the Crystallography Open Database and relaxing it with the learned potential PET-OMat"}, "ground_state": {"method": "r²SCAN", "program": "dft", "energy_above_hull_meV_per_atom": 11, "magnetic_order": "none"}, "notes_on_the_results": {"notes": ["At Pt, a coarser mesh of k-points changes the gradient by 7%.", "By Löwdin's projections in the DFT code, Pt's d orbitals hold 9.23 electrons, and dxy + dx²−y² − (dxz + dyz)/2 − dz² is −0.04, with z along the axis of Vzz. These counts move charge from anions to cations, so they compare only between sites with like neighbours, and to about 0.03 electron. A positive imbalance makes Vzz more positive, but uneven p orbitals, which aren't counted, often outweigh it.", "The gradient at Pt is what is left of large parts that cancel.", "At Mg and Ge, a coarser mesh of k-points may change the gradient by up to a quarter, or by 0.04 × 10²¹ V/m² where it is small."]}, "run_times": {"this_property": ["r²SCAN single point with electric field gradients (8 atoms, 3,610 k-points): 43 s on 4 vCPUs (Intel Xeon).", "r²SCAN single point with electric field gradients on a coarser k-mesh as a check (8 atoms, 1,800 k-points): 24 s on 4 vCPUs (Intel Xeon).", "r²SCAN single point (8 atoms, 726 k-points): 14 s on 4 vCPUs (AMD EPYC).", "Together these used 5.4 vCPU-minutes."]}}